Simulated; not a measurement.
{"formula": "Ag5VO4F2", "space_group": "Amm2", "property": "relaxed structure and formation energy", "method": {"name": "r²SCAN", "program": "dft", "known_error": "On oxides and halides in our tests, it missed measured formation enthalpies by 0.07 eV per atom and volumes by 1% on average. Its competing phases and elements may have used any of our builds. Put on one zero, their energies agreed within 0.13 meV per atom in nine of ten, but about one magnetic run in fifty ended in another state."}, "notes": ["A learned potential took the relaxation's first steps, and DFT finished it. No distortion of lower symmetry was looked for, except any that an order of spins or orbitals brings, so the crystal may be unstable against one.", "The hull is built from a list of measured and predicted phases of these elements, in the same method. Most of those were relaxed by a learned potential and then loosely by DFT, which in a few left the potential's cell as it was.", "In our tests the cohesive energies of 22 transition metals missed by 0.4 eV per atom on average, and a compound carries its elements' errors in proportion.", "A label such as Ag1 counts that element's sites, in the structure's order.", "The formation energy is relative to fcc Ag, bcc V, O₂ molecules and F₂ molecules.", "Our list of phases has no other structure of this formula, so none was compared.", "r²SCAN puts Cu's and Ag's filled d levels too high, so such a compound's gap is typically 0.8 to 1.5 eV too narrow, and can close."], "caution": "Some of these results are doubtful; see the notes after them.", "values": {"formation_energy_eV_per_atom": -1.205, "energy_above_hull_meV_per_atom": 24, "cohesive_energy_eV_per_atom": 3.88, "band_gap_eV": 1.02, "gap_is_direct": false, "least_direct_gap_eV": 1.23, "density_g_per_cm3": 6.69, "volume_Å3_per_atom": 14.31, "magnetic_order": "none", "dimensions_of_bonding": 3, "is_polar": true, "nearest_neighbours_Å": {"V–O": 1.72, "Ag–O": 2.12, "Ag–F": 2.38}, "neighbours": {"Ag1": "2 O at 2.12 Å (169° apart), 2 F at 2.50 Å and 4 Ag at 3.07 Å [2 more F at 2.95 Å]", "Ag2": "3 O (1 at 2.37, 1 at 2.39 and 1 at 2.62 Å), 2 F at 2.38 and 2.48 Å and 4 Ag (1 at 2.96, 1 at 3.07 and 2 at 3.14 Å)", "V": "4 O at 1.72 Å [VO₄ tetrahedron]", "O1": "1 V at 1.72 Å and 3 Ag (1 at 2.12 and 2 at 2.39 Å)", "O2": "1 V at 1.72 Å and 4 Ag (2 at 2.37 and 2 at 2.62 Å)", "F": "5 Ag (2 at 2.38, 2 at 2.48 and 1 at 2.50 Å)"}, "shortest_distances_of_other_pairs_Å": {"Ag–V": 3.46}, "lowest_mixture_of_other_formulas": [{"formula": "Ag3VO4", "space_group": "C2/c", "share_of_atoms": 0.667, "formation_energy_eV_per_atom": -1.264, "structure_is_from": "the Materials Project"}, {"formula": "AgF", "space_group": "P6_3/mmc", "share_of_atoms": 0.333, "formation_energy_eV_per_atom": -1.159, "structure_is_from": "our own calculations"}], "energy_above_that_mixture_meV_per_atom": 24}, "structure": {"cell": {"a": 6.962, "b": 8.994, "c": 5.486}, "sites": [["Ag", "2a", 0, 0, 0], ["Ag", "8f", 0.2508, 0.1645, 0.3723], ["V", "2b", 0.5, 0, 0.8457], ["O", "4c", 0.3033, 0, 0.0364], ["O", "4e", 0.5, 0.1568, 0.6656], ["F", "4d", 0, 0.1875, 0.6635]], "relaxed_in": "r²SCAN", "before_relaxation": {"source": "a calculated one from the Alexandria database", "space_group": "Amm2", "cell": {"a": 7.037, "b": 9.428, "c": 5.531}, "sites": [["Ag", "2a", 0, 0, 0], ["Ag", "8f", 0.2507, 0.1639, 0.373], ["V", "2b", 0.5, 0, 0.848], ["O", "4c", 0.3023, 0, 0.0434], ["O", "4e", 0.5, 0.1523, 0.6657], ["F", "4d", 0, 0.188, 0.6696]]}}, "notes_on_the_results": {"notes": ["In a separate calculation of its elastic constants at 0 K, a strain lowered the structure's energy, so it came out mechanically unstable. These values are for it undistorted.", "Through its 2 O and 2 F, Ag1 shares corners with 12 Ag (Ag–O/F–Ag 85 to 116°) and 2 V. Through its 3 O and 2 F, Ag2 shares edges with 4 Ag, and corners with 8 Ag (Ag–O/F–Ag 76 to 151°) and 3 V. Through its 4 O, V shares corners with 14 Ag.", "The AgF in the mixture lies 20 meV per atom below a measured form, which is in space group Fm-3m (COD 9008598).", "No lower state came from starting with parallel or opposed spins.", "The band gap is indirect, from the zone-boundary point k = (0.5, 0.5, 0.5) to Γ. The least direct gap lies at Γ. Here k is in the reciprocal axes of the conventional cell."]}, "run_times": {"relaxation_and_ground_state": ["The learned potential PET-OMat, first guess at the structure, which DFT may not use (12 atoms): 10 s on 4 vCPUs (Intel Xeon).", "r²SCAN single point, 5 runs (12 atoms): from 12 s (45 k-points, light settings) to 27 s (60 k-points, spin-polarised) on 4 vCPUs (AMD EPYC), summing to 96 s.", "r²SCAN relaxation (12 atoms, 96 k-points, 7 steps): 38 s on 4 vCPUs (AMD EPYC).", "r²SCAN single point with band energies, 3 runs (12 atoms, 60 k-points): from 10 s (bands at 20 k-points) to 20 s (bands at 80 k-points) on 4 vCPUs (AMD EPYC), summing to 43 s.", "Together these used 12 vCPU-minutes."]}}